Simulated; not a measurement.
{"formula": "Zr2Pt2Zn15", "space_group": "R-3m", "property": "relaxed structure and formation energy", "method": {"name": "r²SCAN", "program": "dft", "known_error": "On alloys and other crystals with few anions or none in our tests, it missed measured formation enthalpies by 0.05 eV per atom and volumes by 1.5% on average. Its competing phases and elements may have used any of our builds. Put on one zero, their energies agreed within 0.13 meV per atom in nine of ten, but about one magnetic run in fifty ended in another state."}, "notes": ["A learned potential took the relaxation's first steps, and DFT finished it. No distortion of lower symmetry was looked for, except any that an order of spins or orbitals brings, so the crystal may be unstable against one.", "The values with spin–orbit coupling rest on a further run, with no atom moved. All the others leave it out.", "The hull is built from a list of measured and predicted phases of these elements, in the same method. Most of those were relaxed by a learned potential and then loosely by DFT, which in a few left the potential's cell as it was.", "In our tests the cohesive energies of 22 transition metals missed by 0.4 eV per atom on average, and a compound carries its elements' errors in proportion.", "The states at the Fermi level are averaged over about 0.1 eV.", "A label such as Zn1 counts that element's sites, in the structure's order.", "The formation energy is relative to ω-Zr (lower in r²SCAN than its usual form), fcc Pt and hcp Zn.", "Our list of phases has no other structure of this formula, so none was compared."], "values": {"formation_energy_eV_per_atom": -0.308, "energy_above_hull_meV_per_atom": 38, "cohesive_energy_eV_per_atom": 2.67, "band_gap_eV": 0.0, "states_at_fermi_level_per_eV_per_atom": 0.3, "unenhanced_sommerfeld_coefficient_mJ_per_K2_per_mol_of_atoms": 0.7, "density_g_per_cm3": 9.16, "volume_Å3_per_atom": 14.81, "magnetic_order": "none", "formation_energy_with_spin_orbit_eV_per_atom": -0.302, "band_gap_with_spin_orbit_eV": 0.0, "states_at_fermi_level_with_spin_orbit_per_eV_per_atom": 0.29, "dimensions_of_bonding": 3, "is_polar": false, "nearest_neighbours_Å": {"Zn–Zn": 2.47, "Pt–Zn": 2.61, "Zr–Pt": 2.86}, "neighbours": {"Zr": "1 Pt at 2.86 Å and 18 Zn at 3.06 to 3.35 Å", "Pt": "12 Zn (3 at 2.61, 3 at 2.75 and 6 at 2.94 Å), 1 Zr at 2.86 Å and 1 Pt at 2.94 Å", "Zn1": "8 Zn (4 at 2.50 and 4 at 2.57 Å), 2 Pt at 2.61 Å and 2 Zr at 3.35 Å [icosahedron]", "Zn2": "8 Zn at 2.50 to 2.70 Å, 2 Pt at 2.94 Å and 2 Zr at 3.11 Å [distorted icosahedron]", "Zn3": "8 Zn at 2.47 to 2.70 Å, 1 Pt at 2.75 Å and 3 Zr (1 at 3.06, 1 at 3.27 and 1 at 3.34 Å)"}, "lowest_mixture_of_other_formulas": [{"formula": "Zr5Zn39", "space_group": "C2/m", "share_of_atoms": 0.489, "formation_energy_eV_per_atom": -0.203, "structure_is_from": "the Materials Project"}, {"formula": "Pt2Zn11", "space_group": "I-43m", "share_of_atoms": 0.362, "formation_energy_eV_per_atom": -0.306, "structure_is_by_analogy": true}, {"formula": "ZrPtZn", "space_group": "Cmcm", "share_of_atoms": 0.149, "formation_energy_eV_per_atom": -0.914, "structure_is_from": "Alexandria"}], "energy_above_that_mixture_meV_per_atom": 38}, "structure": {"cell": {"a": 8.728, "c": 12.8}, "sites": [["Zr", "6c", 0, 0, 0.3386], ["Pt", "6c", 0, 0, 0.1149], ["Zn", "9d", 0.5, 0, 0.5], ["Zn", "18f", 0.2912, 0, 0], ["Zn", "18h", 0.161, 0.839, 0.4828]], "relaxed_in": "r²SCAN", "before_relaxation": {"source": "a calculated one from the Alexandria database", "space_group": "R-3m", "cell": {"a": 8.824, "c": 13.002}, "sites": [["Zr", "6c", 0, 0, 0.3365], ["Pt", "6c", 0, 0, 0.1146], ["Zn", "9d", 0.5, 0, 0.5], ["Zn", "18f", 0.2915, 0, 0], ["Zn", "18h", 0.1606, 0.8394, 0.481]]}}, "notes_on_the_results": {"notes": ["No lower state came from starting with parallel or opposed spins.", "Its electrons could fill whole bands, but these overlap the next by at least 1.21 eV."]}, "run_times": {"relaxation_and_ground_state": ["The learned potential PET-MAD, first guess at the structure, which DFT may not use (19 atoms): 10 s on 4 vCPUs (AMD EPYC).", "r²SCAN single point, 7 runs (19 atoms): from 30 s (112 k-points, light settings) to 94 s (112 k-points, spin-polarised, light settings) on 4 vCPUs (Intel Xeon), summing to 6.2 min.", "r²SCAN single point, 5 runs: from 18 s (19 atoms, 400 k-points) to 51 s (38 atoms, 56 k-points, spin-polarised, light settings) on 16 vCPUs (Intel Xeon), summing to 2.9 min.", "r²SCAN relaxation (19 atoms, 175 k-points, 6 steps): 25 s on 16 vCPUs (Intel Xeon).", "r²SCAN single point with band energies (19 atoms, 175 k-points, bands at 98 k-points): 27 s on 16 vCPUs (Intel Xeon).", "r²SCAN single point with density of states (19 atoms, 80 k-points, 640-point k-mesh for the density of states): 23 s on 16 vCPUs (Intel Xeon).", "r²SCAN+SOC single point with density of states (19 atoms, 80 k-points, 640-point k-mesh for the density of states): 40 s on 16 vCPUs (Intel Xeon).", "Together these used 1.7 vCPU-hours."]}}